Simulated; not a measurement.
{"fragment": "CH2OH", "formula": "CH3O", "covered_by": "dmbd*, 2 in the cell, or 1.3 a nm²", "abbreviations": {"dmbd": "2,3-dimethylbutadiene, C6H10"}, "face": "Ru(0001)", "about": "Part of a network of reactions for the thermal atomic layer deposition of Ru on itself. The slab was cut from the crystal at rev-vdW-DF2's lattice (a = 2.711, c = 4.276 Å), and is 6.4 Å thick, with its lowest 50% of atoms held. In rev-vdW-DF2's tests of this slab with Cl, CO and an adatom, a finer k-mesh than the energies' moved an energy of adsorption by up to 0.01 eV (0.5%), a wider cell (where the site was the same) by 0.01 eV (0.6%), and more held layers by 0.07 eV (3.3%), where the percentages are of those energies' mean size.", "method": "Plane-wave PAW DFT in our DFT code. rev-vdW-DF2 made the structures and vibrations, from starts that learned potentials proposed, and r²SCAN+rVV10, optB88-vdW and RPBE are single points on those structures. optB88-vdW is close kin to rev-vdW-DF2, so their agreement shows little. RPBE has no dispersion, so it binds large fragments too weakly, to the slab and to each other. A star marks what is adsorbed. Energies are electronic, with no zero-point energy unless they say so. PET-MAD ran with D3 dispersion. The slab is Ru100, with its lowest 50 atoms held, in a cell of 1.59 nm² by 25 Å, with a dipole correction. Its k-mesh is 2×2 shifted for structures and 3×3 shifted for energies, which are extrapolated from a Gaussian smearing of 0.2 eV. Each energy had a search for lower electronic states. rev-vdW-DF2's also tested for a magnet, and the other methods have spin only where it found one. In a bond or a structure the slab's atoms are marked (s) and the layer's (l), and z is from the slab's highest atom under the layer alone. Atoms count as bonded within 1.22 times the sum of their covalent radii plus 0.1 Å, and hollows of different stacking aren't told apart. Wavenumbers are with the slab held still, so by the reduced mass the stretch of a bond to one of its atoms is too low, by up to about half where that atom is much the lighter. The layer is held still too, so the stretch of a heavy atom's bond to one of its light atoms can be several times too low. The layer's copies are spectators, and whatever the equation names is added to them. Every structure has that same count, which stay whole on the slab but are arranged anew, and its energy is taken against the layer alone, as its own search arranged it, which needn't be the lowest way. What is added can squeeze the spectators into the rest of a small cell, which can cost more than on a wide face at this coverage. Only a metal atom that is added, bare or in a complex, may bond to spectators, and not if one of its ligands is their like. Any other bond to one counts as another species, and so as another step. Whether such a layer would form, or last at a process's temperature, isn't tested here.", "the_layer_alone_in_rev-vdW-DF2": {"copies_by_their_bonds": {"C to 1 Ru (×2); C to 2 Ru; C to 3 Ru; H to 1 Ru (×2)": 1, "C to 1 Ru (×3); C to 3 Ru": 1}}, "known_errors": ["Against 9 binding energies of H, O and small molecules on Ru, Rh and Ir, derived from measurements, the mean absolute error was 0.33 eV (29% of the mean size) in rev-vdW-DF2, 0.49 (43%) in r²SCAN+rVV10, 0.33 (29%) in optB88-vdW and 0.29 (25%) in RPBE. In rev-vdW-DF2, all of them were too strong. RPBE's error is mostly that of NH₃ and two alkanes, which it binds too weakly or not at all. In rev-vdW-DF2, 7 differences between them of over 0.2 eV (0.61 on average) were 25% off, and 100% had the right sign. So rev-vdW-DF2 missed our pass mark (0.2 eV and 25%, with differences under 50% off and 85% right in sign). Trends between faces are barely tested. No measured case had a halogen, a precursor or a large ligand, or was on Mo or a compound.", "That check is of clean faces. Among spectators only two values were checked, water's binding among O on Ru and CO's barrier to burning among O on Rh (with 0.44 of a layer, against the measured 0.5), and the mean absolute error was 0.18 eV (20% of the mean size) in rev-vdW-DF2, 0.33 (37%) in r²SCAN+rVV10, 0.18 (21%) in optB88-vdW and 0.27 (30%) in RPBE. These are too few for a pass.", "A lower arrangement may exist. A fragment that is no step's reactant has seldom had such a start.", "Of 161 random states and tops on covered faces, a search twice as long from another seed found one lower by over 0.1 eV for 29 (18%), by 1.12 eV at most, and only a higher one for 25. It found one for 1 of the 2 that had none.", "In 14 random cases with no spin in the narrower cells, VASP's r²SCAN+rVV10 gave the saddles' heights over their two ends within 0.008 eV of this program's on average (1.0% of their mean size), and 0.04 eV at worst."], "search": "The learned potential PET-MAD relaxed 73 starts, and then 32 changes to the lowest. Some were set aside, as a spectator broke up (7 starts); it bonded to a spectator (2 starts). Another learned potential relaxed the lowest again. DFT relaxed 4 of the proposed structures.", "reaction": "CH4(g) + H2O(g) → CH2OH* + 1.5 H2(g)", "its_energy_eV": {"covered": {"rev-vdW-DF2": 0.92, "r²SCAN+rVV10": 0.92, "optB88-vdW": 0.88, "RPBE": 1.87, "range": "0.99 eV, 86% of their mean size (0.04 eV without RPBE)", "signs": "agree"}, "clean": {"rev-vdW-DF2": 0.78, "r²SCAN+rVV10": 0.74, "optB88-vdW": 0.83, "RPBE": 1.71}}, "rise_from_the_clean_face_eV": {"rev-vdW-DF2": 0.14, "r²SCAN+rVV10": 0.18, "optB88-vdW": 0.05, "RPBE": 0.16, "range": "0.13 eV, 98% of their mean size (0.13 eV without RPBE)", "signs": "agree"}, "in_rev-vdW-DF2": {"bonded": "C to 1 Ru; O to 1 Ru", "bonded_on_the_clean_face": "C to 2 Ru; H to 1 Ru; O to 1 Ru", "bonds_to_the_slab_Å": {"C1–Ru(s)": [2.13], "O4–Ru(s)": [2.23]}, "own_bonds_Å": {"C1–H2": 1.1, "C1–H3": 1.1, "C1–O4": 1.49, "O4–H5": 0.98}, "bader_charge_e": -0.28, "bader_charges_e": {"C1": 0.18, "H2": 0.01, "H3": 0.0, "O4": -1.03, "H5": 0.55}, "work_function_eV": {"the_layer_alone": 4.05, "with_it": 3.92}, "wavenumbers_cm-1": "114 140 172 307 470 514 580 793 1054 1128 1258 1389 2915 2983 3513", "to_the_nearest_spectators_Å": ["H2–H(l) 2.52", "C1–H(l) 2.61"], "structure_Å": "C1 0.00 0.00 1.97; H2 0.33 0.91 2.49; H3 0.36 -0.89 2.51; O4 -1.48 0.01 2.07; H5 -1.79 -0.89 2.28; Ru(s) 0.64 0.03 -0.06; Ru(s) -2.01 0.02 -0.10; H(l) -1.29 2.81 2.10; H(l) 2.53 -0.23 2.56"}, "notes": ["Some of the clean face's values are from a cell of another width."], "run_times": ["a search for a fragment's layers with the learned potential PET-MAD (212 atoms): 4,407 s on 16 vCPUs (AMD EPYC).", "anneals by molecular dynamics, and relaxations with a learned potential, and not DFT (132 atoms): 113 s on one shared H100.", "relaxations with a learned potential, and not DFT, 2 runs (132 to 137 atoms): 1 to 2 s each on one shared H100.", "rev-vdW-DF2 relaxation of a slab in our DFT code, 8 runs (132 to 137 atoms): 158 to 1,721 s each on 16 vCPUs (AMD EPYC, Intel Xeon).", "a run of our DFT code that needed more memory (132 atoms): 815 s on 16 vCPUs (AMD EPYC).", "rev-vdW-DF2 single point on a slab in our DFT code, with a search for lower electronic states (132 atoms): 463 s on 32 vCPUs (AMD EPYC).", "a search for a fragment's poses with the learned potential PET-MAD (105 atoms): 283 s on 16 vCPUs (Intel Xeon).", "a search for a fragment's poses among spectators with the learned potential PET-MAD (137 atoms): 715 s on 16 vCPUs (AMD EPYC).", "r²SCAN+rVV10 single point on a slab in our DFT code, with a search for lower electronic states, 2 runs (132 to 137 atoms): 349 to 386 s each on 16 vCPUs (AMD EPYC).", "optB88-vdW single point on a slab in our DFT code, with a search for lower electronic states, 2 runs (132 to 137 atoms): 102 to 112 s each on 16 vCPUs (AMD EPYC).", "RPBE single point on a slab in our DFT code, with a search for lower electronic states, 2 runs (132 to 137 atoms): 101 to 103 s each on 16 vCPUs (AMD EPYC).", "rev-vdW-DF2 single point on a slab in our DFT code, with a search for lower electronic states, 3 runs (132 to 137 atoms): 83 to 1,033 s each on 16 vCPUs (AMD EPYC).", "rev-vdW-DF2 force constants of an adsorbate by finite differences in our DFT code (137 atoms): 1,058 s on 16 vCPUs (AMD EPYC)."]}